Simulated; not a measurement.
{"film": "amorphous TeO₂", "guest": "Mg", "method": "Plane-wave PAW DFT in our DFT code, at Γ, in fixed periodic cells with one added atom of the guest. Many starts were proposed by a learned potential, and r²SCAN found every structure here, with a cutoff of 330 eV, coarse grids and a held total spin. Energies are single points at those structures, with a free spin and the program's search for lower electronic states, in r²SCAN, r²SCAN+rVV10 and PBEsol at 570 eV, and in HSE06 and DD-PBE0 at 510 eV. (The cutoffs are smooth, and the program's warnings quote their upper ends, 10% higher.) Another method may prefer another site, spin or path than r²SCAN's. DD-PBE0 is PBE0 with 1/ε∞ of exact exchange, here 0.22. A full shell with a wide gap was tested for a magnetic state only in r²SCAN. There is no spin–orbit coupling, and no thermal or zero-point term. A cell's highest filled and lowest empty Kohn–Sham levels are given where they lie at the guest, shifted for its images, which can put them outside the gap.", "cells": "The film is modelled by 6 periodic cells, with no surface, which were chosen from 8 for a low energy and a wide gap. First the learned potential PET-MAD-S 1.6 quenched them from the melt at a median rate of about 50 K/ps, with springs to keep hot anions from pairing. r²SCAN, in an earlier build of our DFT code, then aged each by keeping whichever of over 100 local disturbances lowered it, and r²SCAN+rVV10 relaxed it to zero stress. This record uses 2 of them.", "check_against_measurements": "We found no measured energy of solution or charge level to check these against. Ten ions' bonds in silica, two silicate glasses and As₂Se₃ were a mean of 3.7% from those in X-ray absorption, and mostly too long, which missed our mark of 3%. The measured ions have compensating charges nearby, which these lack, and six are in a glass of another composition.", "known_errors": "Cells scatter by a median 0.14 eV, and in 10 trials another seed's first search moved the stablest energy by a mean of 0.15 eV (each about 6% of a typical one), and at worst by 0.65 eV. In cells four times as large, 9 energies at charge +1 moved by a mean of 0.02 eV (about 1%), 16 at +2 by 0.10 eV (2%), and 10 at higher charges by 0.25 eV (5%), and at worst by 0.53 eV. About a tenth of charged sites have a potential that is centred away from the guest, and can be further off. VASP's r²SCAN, at the same structures, differed from 21 energies of solution by a mean of 0.04 eV (1.5%). A search twice as hard found a site over 0.1 eV lower for 16 of 81 charges, and ended that much higher for 3. Real films have rarer and deeper sites, and other defects, than a few small cells do, and their density may differ.", "film_alone": {"atoms_in_a_cell": {"O": 68, "Te": 34}, "density_g_per_cm3": 5.61, "r²SCAN_permittivity_at_Γ_as_a_median_of_three_cells": {"static": 24.56, "optical": 4.49}, "gap_at_Γ_eV": {"r²SCAN": 3.12, "r²SCAN+rVV10": 3.09, "PBEsol": 2.74, "HSE06": 3.91, "DD-PBE0": 4.42}}, "definitions": "An energy of solution is that of moving one atom from its own crystal (hcp Mg, relaxed in each semilocal method on a dense mesh), or from the vacuum, to the lowest site found in a cell. Any electrons go to or from the middle of that method's gap. A real contact sets another Fermi level, and each eV higher adds the charge × 1 eV, so a negative energy needn't mean that the metal dissolves. A charge is the whole cell's, and needn't be the guest's oxidation state. Its images are corrected by Kumagai and Oba's scheme. Charges from 0 to +2 were tried. A learned potential relaxed over 100 starts in a cell, in its voids and its bonds, and at each charge r²SCAN relaxed the lowest few and some others. In cell 1 r²SCAN also started from low sites found there for Ru, Mo and Rh. In cell 2 r²SCAN also started from low sites found there for Ni, W and Ir. The guest replaces no atom, so a slow reaction with the film could end lower. A charge has values only if r²SCAN leaves no loose electron, hole or spin in the film in at least half of the cells, though the film's own bonds may take up or give a pair of electrons. A level under 0 or over the gap lies in a band. Two of the film's atoms count as bonded up to 0.33 Å over their covalent radii's sum, unless both are Si, Ge, B or P and they share two or more N, O or C neighbours. A bond is listed as broken or made only if their distance also changes by over 0.5 Å, and a metal's contacts with metals, Si or Ge aren't listed.", "stablest_charge_at_mid-gap": {"r²SCAN": "+2", "r²SCAN+rVV10": "+2", "PBEsol": "+2", "HSE06": "+2", "DD-PBE0": "+2"}, "its_mean_energy_of_solution_eV": {"from_its_crystal": {"r²SCAN": -4.34, "r²SCAN+rVV10": -4.47, "PBEsol": -4.11}, "from_the_free_atom": {"r²SCAN": -6.05, "r²SCAN+rVV10": -6.29, "PBEsol": -5.82, "HSE06": -5.86, "DD-PBE0": -5.83}}, "mean_charge_levels_over_the_valence_edge_eV": {"r²SCAN": {"+2/0": 2.07}, "r²SCAN+rVV10": {"+2/0": 2.04}, "PBEsol": {"+2/0": 1.89}, "HSE06": {"+2/0": 2.58}, "DD-PBE0": {"+2/0": 2.82}}, "methods_agree_on": {"the_stablest_charge": true, "the_sign_from_its_crystal": true, "the_sign_from_the_free_atom": true}, "by_charge": {"0": {"mean_from_its_crystal_eV": {"r²SCAN": -3.33, "r²SCAN+rVV10": -3.48, "PBEsol": -3.07}, "mean_from_the_free_atom_eV": {"r²SCAN": -5.04, "r²SCAN+rVV10": -5.3, "PBEsol": -4.79, "HSE06": -4.6, "DD-PBE0": -4.6}, "r²SCAN_lowest_sites": {"cell 1": {"from_its_crystal_eV": -3.31, "film's_bonds_changed": {"broken": {"Te–O": 5}, "made": {"Te–O": 3}}, "neighbours_Å": "O 1.95, O 1.96, O 2.02, O 2.03, O 2.17", "guest's_Bader_charge_e": 1.76, "cell's_moment_μB": 0, "atoms_within_3.6_Å_of_the_guest_xyz": "O 0.30 1.26 -1.46; O 0.14 0.96 1.70; O -0.61 -1.93 0.00; O 1.82 -0.85 0.28; O -2.04 0.70 -0.22; O -2.11 -0.84 2.11; Te -0.62 0.01 3.08; O 0.44 -1.55 2.72; Te 0.48 -2.89 1.23; Te -1.14 2.38 -1.81; Te -3.29 0.30 1.08; Te 3.10 -0.41 1.55; O 2.93 1.48 1.33; Te -2.53 -1.96 -1.53"}, "cell 2": {"from_its_crystal_eV": -3.34, "film's_bonds_changed": {"broken": {"Te–O": 8}, "made": {"Te–O": 5}}, "neighbours_Å": "O 2.02, O 2.03, O 2.06, O 2.07, O 2.13, O 2.14", "guest's_Bader_charge_e": 1.77, "cell's_moment_μB": 0, "atoms_within_3.6_Å_of_the_guest_xyz": "O 1.04 0.36 1.69; O -1.02 -0.25 -1.74; O 1.22 1.53 -0.64; O 1.40 -1.44 -0.52; O -1.54 1.11 0.96; O -1.17 -1.70 0.56; Te 2.42 1.54 1.32; Te -3.15 0.22 -0.70; Te -1.22 1.21 2.78; Te 0.05 -3.18 -0.83; Te -0.08 0.08 -3.39; O -2.55 1.93 -1.33; O 0.22 -1.89 2.96; Te 3.12 -1.09 -1.23"}}}, "+2": {"mean_from_its_crystal_eV": {"r²SCAN": -4.34, "r²SCAN+rVV10": -4.47, "PBEsol": -4.11}, "mean_from_the_free_atom_eV": {"r²SCAN": -6.05, "r²SCAN+rVV10": -6.29, "PBEsol": -5.82, "HSE06": -5.86, "DD-PBE0": -5.83}, "r²SCAN_lowest_sites": {"cell 1": {"from_its_crystal_eV": -4.52, "charge_correction_in_that_eV": 0.06, "film's_bonds_changed": {"broken": {"Te–O": 39}, "made": {"Te–O": 41, "Te–Te": 1}}, "neighbours_Å": "O 1.97, O 1.99, O 2.00, O 2.11, O 2.22", "guest's_Bader_charge_e": 1.77, "cell's_moment_μB": 0, "atoms_within_3.6_Å_of_the_guest_xyz": "O 1.32 -0.57 -1.34; O 0.96 0.70 1.60; O -0.48 1.71 -0.93; O -0.38 -1.48 1.46; O -1.73 -1.12 -0.82; O -1.74 0.78 2.09; Te -0.54 -0.39 2.98; Te -1.48 -2.87 0.04; Te 0.74 -0.20 -3.25; Te -3.13 0.55 -1.04; Te 0.09 3.38 -0.35; O 2.73 -2.08 0.74"}, "cell 2": {"from_its_crystal_eV": -4.16, "charge_correction_in_that_eV": 0.22, "film's_bonds_changed": {"broken": {"Te–O": 9}, "made": {"Te–O": 5}}, "neighbours_Å": "O 1.99, O 2.07, O 2.14, O 2.15, O 2.16, O 2.24", "guest's_Bader_charge_e": 1.77, "cell's_moment_μB": 0, "atoms_within_3.6_Å_of_the_guest_xyz": "O -0.02 1.90 -0.60; O -0.81 -1.23 -1.46; O 1.62 -1.19 -0.71; O -2.11 0.17 0.37; O 0.40 -1.22 1.74; O 0.75 1.17 1.76; O -1.83 -2.29 1.03; Te 1.84 -0.36 2.67; Te -2.49 -0.47 2.10; Te 1.27 -1.93 -2.38; O 0.70 1.14 -3.04; Te -0.14 -3.13 1.11; Te -2.61 -1.71 -1.26; Te 1.07 3.00 1.11; Te -0.61 2.59 -2.27; O -1.93 1.33 -2.71; O 3.25 0.03 1.50"}}}}, "charges_with_no_value": {"+1": "In r²SCAN much of the spin lies in the film, away from the guest, in most or all of the cells."}, "doubts": ["Some of these results are doubtful; see the notes after them."], "notes_on_the_results": {"doubts": ["At charge +2 in cell 1, the film ends 0.06 eV lower in r²SCAN once the guest is taken out again, and that gain isn't counted."]}, "run_times": ["the guest's starting places, by geometry alone, 2 runs: 6 to 7 s each on 4 vCPUs (AMD EPYC 9755).", "relaxations with a learned potential, and not DFT, 12 runs (103 atoms): 6 to 34 s each on one shared H100.", "relaxations at each charge, in r²SCAN at the searches' cutoff, in our DFT code, 2 runs (103 atoms): 42 to 50 s each on one H100.", "relaxations at each charge, in r²SCAN at the searches' cutoff, in our DFT code, 5 runs (103 atoms): 300 to 794 s each on 4 vCPUs (AMD EPYC 9755).", "relaxations of the film with the guest taken out, in r²SCAN at the searches' cutoff, in our DFT code, 3 runs (102 atoms): 358 to 857 s each on 4 vCPUs (AMD EPYC 9755).", "single points in r²SCAN, with the search for lower states, in our DFT code, 3 runs (102 atoms): 126 to 153 s each on 8 vCPUs (AMD EPYC 9755).", "single points in r²SCAN, then r²SCAN+rVV10, then PBEsol, with the search for lower states, in our DFT code, 6 runs (102 to 103 atoms): 82 to 134 s each on 8 vCPUs (AMD EPYC, AMD EPYC 9755).", "single points in HSE06, then DD-PBE0, with the search for lower states, in our DFT code, 2 runs (102 atoms): 13 to 18 s each on one H200.", "single points in HSE06, then DD-PBE0, with the search for lower states, in our DFT code, 4 runs (103 atoms): 15 to 19 s each on one H100.", "the free atom in r²SCAN, in our DFT code (1 atoms): 39 s on 8 vCPUs (AMD EPYC).", "the free atom in r²SCAN+rVV10, in our DFT code (1 atoms): 51 s on 8 vCPUs (AMD EPYC).", "the free atom in PBEsol, in our DFT code (1 atoms): 7 s on 8 vCPUs (AMD EPYC).", "the free atom in HSE06, in our DFT code (1 atoms): 27 s on 8 vCPUs (AMD EPYC).", "the free atom in DD-PBE0, in our DFT code (1 atoms): 57 s on 8 vCPUs (Intel Xeon).", "the guest's own crystal, relaxed in r²SCAN, in our DFT code (2 atoms): 18 s on 8 vCPUs (AMD EPYC).", "the guest's own crystal, relaxed in r²SCAN+rVV10, in our DFT code (2 atoms): 13 s on 8 vCPUs (AMD EPYC).", "the guest's own crystal, relaxed in PBEsol, in our DFT code (2 atoms): 9 s on 8 vCPUs (AMD EPYC)."]}